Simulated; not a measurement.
{"title": "Infrared bands before and after a step. First ligand exchange, on hydroxylated α-Al₂O₃(0001), with 15.3 bridging OH per nm²: HfBr₄ binds at O–H and loses Br as HBr", "sort": "first ligand exchange", "process": "Steps of this sort occur in a precursor's half-cycle of atomic layer deposition. These molecules and this surface are one of many combinations that were calculated for comparison, and need not be a working process.", "equation": "O–H* + HfBr₄ → O–HfBr₃* + HBr", "notation": "A star marks what is bound to the surface.", "surface": "hydroxylated α-Al₂O₃(0001), with 15.3 bridging OH per nm²", "molecules": ["HfBr₄, hafnium tetrabromide", "HBr, hydrogen bromide"], "series": [{"series": "on several surfaces: HfBr₄ binds at X–H and loses Br as HBr", "what_changes": "the surface", "here": "hydroxylated α-Al₂O₃(0001), with 15.3 bridging OH per nm²"}, {"series": "on hydroxylated α-Al₂O₃(0001), with 15.3 bridging OH per nm²: MBr₄ binds at O–H and loses Br as HBr", "what_changes": "the central atom M", "here": "Hf"}, {"series": "on hydroxylated α-Al₂O₃(0001), with 15.3 bridging OH per nm²: HfL₄ binds at O–H and loses L as HL", "what_changes": "the ligand L", "here": "Br"}], "method": {"structures": "The slab was cut from the bulk crystal, with 4 Al–O₃–Al layers, of which the lowest is held. Each outer Al was replaced by three H. Its back is bare and relaxed. The cell has r²SCAN+rVV10's own lattice constants. A learned potential (or in a few steps a rule) proposed the step's product, and r²SCAN+rVV10 in our DFT code relaxed it and the surface before the step. Lower forms may exist. The periodic cell is 12.58 by 12.58 Å at 120°, with about 10 Å of vacuum along z. For this record each method relaxed all but the 35 held atoms again, in that same cell, by our quasi-Newton optimiser on VASP's forces, to 0.015 eV/Å unless a doubt says otherwise.", "dft": "Plane-wave PAW DFT in VASP 6.6.1, with a cutoff of 520 eV, the Γ point alone, Gaussian smearing of 0.01 eV, a dipole correction, and no spin unless a note says so. A value is r²SCAN+rVV10's unless it names another method.", "vibrations": "Each method's force constants are from central differences of its forces, at ±0.03 Å, or ±0.015 Å for an H on C, N, O, F or another H. Only the atoms whose positions are listed move: the added and the reacting groups, some other groups whose bond to H the step stretches, shortens or turns, and some of the atoms that hold them. The others are held in place, and atoms that a translation of the slab relates share their constants.", "bands": "A band gathers nearby modes with one assignment, and gives their summed intensity and their mean wavenumber, weighted by the intensities of r²SCAN+rVV10's modes. Another method's modes, and those with every moving H replaced by D, are matched by overlap, and left out where that is poor. Modes under 300 cm⁻¹ aren't given, nor the slab's own, nor most that are dark because like groups move out of phase. A band's coupling is the kinetic energy that the held neighbours would have as free masses, as a share of its own. It's stated from 4%, where the band is less sure, and the band is left out from 8%, or from 30% for a ligand's own motion. Some that are given still lie among the slab's own phonons, and would mix with them.", "assignments": "Our code makes the assignments, by each bond's share of the potential energy and the bends' kinetic energies. Shares are rough for bends, and for bonds in a ring or a bridge, so a name with a share under half is unsure too. “On” lists a group's bonded neighbours, and a dash says nothing of a bond's order. Symmetric and antisymmetric compare a bridge's bonds to like atoms, and otherwise the like bonds of the atom that is named first. A skeletal bend changes the directions of the named atom's bonds to heavy atoms. Its share is scaled down above 1100 cm⁻¹, where such motion is mostly recoil. A group is called hydrogen-bonded if its H points towards a C, N, O or F within 2.2 Å, and weakly so within 2.6 Å. Those limits are 2.3 and 2.9 Å for a heavier chalcogen or halogen, and 1.8 and 2.05 Å for a hydride. A force constant is the Cartesian one between the bond's two atoms, along the bond, and not a valence one.", "intensities": "An intensity is the usual double-harmonic one, per mole of cells, for only the named directions of the field. The normal one is from the slope of the whole cell's dipole, so it includes the slab's screening, and is that for a field in the vacuum. That slope is found from the forces in fields of ±0.1 V/Å in PBEsol, and otherwise from the displacements. The in-plane one sums both directions, from PBEsol's Born charges by perturbation theory, with no dipole correction. These are rough on so few k-points, and what their sum misses zero by is taken off the slab's own heavy atoms. ", "anharmonicity": "“With anharmonicity” is an estimate for stretches of H, which takes each bond as a Morse oscillator whose exponent is from DFT's forces at ±0.06 Å, with one exponent for all of a carbon's H. It's rough for hydrogen-bonded groups."}, "known_errors": ["Against 27 measured bands of groups on oxides and nitrides, mostly as powders or films, r²SCAN+rVV10's wavenumbers (with anharmonicity for stretches of H, and otherwise harmonic) are a median 1.5% off, or 27 cm⁻¹, with 11 too high. 25 are within 6%, and the worst is 9% off. Of 24 differences of 20 cm⁻¹ or more between like bands, 19 have the right sign, and their median error is 60%. 2 more measured bands couldn't be matched with a calculated one. 1 hadn't finished, and couldn't turn the verdict. That missed our marks, which were a median of 2.5%, nine in ten within 6%, four signs in five, and differences to 50%.", "Intensities weren't checked on surfaces. In 21 measured bands of 8 small gases, r²SCAN+rVV10's are a median 18% off, and lie between 0.7 and 1.6 times the measured ones, which are themselves unsure by 10 to 20%.", "On 10 structures, letting one more shell of atoms move moved the bands above 1200 cm⁻¹ by a median of under 0.1% (at most 0.9%), and moved or split the lower ones by a median 0.7% (at most 7.4%). The former's intensities of over 10 km/mol changed by a median of under 1% (at most 87%).", "On 10 structures, a cutoff of 800 eV with finer grids (or on a metal a finer k-mesh and semicore shells) moved the bands above 1200 cm⁻¹ by a median 0.4% (at most 0.9%), and moved or split the lower ones by a median 0.2% (at most 2.1%). The former's intensities of over 10 km/mol changed by a median 3% (at most 25%).", "Wavenumbers are unscaled, and are for this one structure at rest, with its periodic images moving in phase. Overtones, Fermi resonances, line widths, temperature, other conformers and sites, and coupling to groups that are held are all left out."], "before_the_step": {"moving_atoms": "H₆O₆", "modes_given": "14 of 36", "bands": [{"assignment": "O–H stretch of OH on two Al", "at": "O121 O124", "modes": 2, "harmonic_per_cm": {"r²SCAN+rVV10": 3865, "rev-vdW-DF2": 3732, "PBEsol": 3757}, "with_anharmonicity_per_cm": 3678, "harmonic_with_D_per_cm": 2813, "bond_Å": {"r²SCAN+rVV10": 0.957, "rev-vdW-DF2": 0.968, "PBEsol": 0.968}, "force_constant_eV_per_Å2": 51.1}, {"assignment": "O–H stretch of OH on two Al", "at": "O113 O114", "modes": 2, "harmonic_per_cm": {"r²SCAN+rVV10": 3806, "rev-vdW-DF2": 3672, "PBEsol": 3674}, "with_anharmonicity_per_cm": 3619, "harmonic_with_D_per_cm": 2769, "bond_Å": {"r²SCAN+rVV10": 0.961, "rev-vdW-DF2": 0.972, "PBEsol": 0.973}, "force_constant_eV_per_Å2": 49.2}, {"assignment": "O–H stretch of hydrogen-bonded OH on two Al", "at": "O128 O133", "modes": 2, "harmonic_per_cm": {"r²SCAN+rVV10": 3583, "rev-vdW-DF2": 3428, "PBEsol": 3402}, "with_anharmonicity_per_cm": 3374, "harmonic_with_D_per_cm": 2608, "normal_intensity_km_per_mol": {"r²SCAN+rVV10": 0.5, "rev-vdW-DF2": 0.4, "PBEsol": 0.4}, "bond_Å": {"r²SCAN+rVV10": 0.973, "rev-vdW-DF2": 0.986, "PBEsol": 0.989}, "force_constant_eV_per_Å2": 43.7, "hydrogen_bond": "2.08 Å from H to O"}, {"assignment": "bend of OH on two Al", "at": "O113 O114 O128 O133", "modes": 6, "harmonic_per_cm": {"r²SCAN+rVV10": 921, "rev-vdW-DF2": 905, "PBEsol": 900}, "range_per_cm": [887, 971], "by_field_per_cm": {"normal": 934, "in_plane": 921}, "harmonic_with_D_per_cm": 694}, {"assignment": "bend of OH on two Al", "at": "O121 O124", "coupling_percent": 6, "modes": 1, "harmonic_per_cm": {"r²SCAN+rVV10": 811, "rev-vdW-DF2": 794, "PBEsol": 782}, "harmonic_with_D_per_cm": 641, "normal_intensity_km_per_mol": {"r²SCAN+rVV10": 0.0, "rev-vdW-DF2": 0.0, "PBEsol": 0.0}}, {"assignment": "bend of OH on two Al", "at": "O114 O121 O124", "coupling_percent": 6, "modes": 1, "harmonic_per_cm": {"r²SCAN+rVV10": 763, "rev-vdW-DF2": 747, "PBEsol": 736}, "harmonic_with_D_per_cm": 607, "normal_intensity_km_per_mol": {"r²SCAN+rVV10": 2.2, "rev-vdW-DF2": 2.9, "PBEsol": 4.5}}], "strongest_left_out_for_their_coupling": ["Al–O stretch of OH on two Al", "bend of OH on two Al", "skeletal bend at OH on two Al", "symmetric Al–O stretch of OH on two Al"], "agreement": "rev-vdW-DF2's wavenumbers lie a mean 2.9% below r²SCAN+rVV10's, and it agrees on the order of 4 of 4 pairs of bands 20 to 200 cm⁻¹ apart. PBEsol's wavenumbers lie a mean 3.5% below r²SCAN+rVV10's, and it agrees on the order of 4 of 4 pairs of bands 20 to 200 cm⁻¹ apart.", "positions_Å": "O113 2.45 2.00 11.35; O114 1.55 6.67 11.35; O121 0.62 4.21 11.31; O124 4.21 7.32 11.31; O128 3.17 4.65 11.37; O133 -1.32 6.21 11.37; H134 2.85 1.71 12.18; H135 1.95 6.38 12.18; H141 0.79 4.47 12.22; H144 4.38 7.58 12.22; H149 -0.57 6.82 11.39; H151 3.92 5.27 11.39"}, "after_the_step": {"moving_atoms": "Al₄HfH₅O₆Br₃", "modes_given": "16 of 57", "bands": [{"assignment": "O–H stretch of weakly hydrogen-bonded OH on two Al", "at": "O113 O124 O133", "modes": 3, "harmonic_per_cm": {"r²SCAN+rVV10": 3693, "rev-vdW-DF2": 3537, "PBEsol": 3500}, "range_per_cm": [3678, 3716], "by_field_per_cm": {"normal": 3698, "in_plane": 3691}, "with_anharmonicity_per_cm": 3481, "harmonic_with_D_per_cm": 2690, "bond_Å": {"r²SCAN+rVV10": 0.965, "rev-vdW-DF2": 0.977, "PBEsol": 0.98}, "force_constant_eV_per_Å2": 46.8, "hydrogen_bond": "2.39 Å from H to Br"}, {"assignment": "O–H stretch of hydrogen-bonded OH on two Al and Hf", "at": "O114 O128", "modes": 2, "harmonic_per_cm": {"r²SCAN+rVV10": 3369, "rev-vdW-DF2": 3196, "PBEsol": 3157}, "range_per_cm": [3354, 3389], "by_field_per_cm": {"normal": 3374, "in_plane": 3369}, "with_anharmonicity_per_cm": 3141, "harmonic_with_D_per_cm": 2453, "bond_Å": {"r²SCAN+rVV10": 0.987, "rev-vdW-DF2": 1.0, "PBEsol": 1.004}, "force_constant_eV_per_Å2": 38.6, "hydrogen_bond": "2.03 Å from H to O"}, {"assignment": "bend of OH on two Al and Hf", "at": "O114 O128", "modes": 2, "harmonic_per_cm": {"r²SCAN+rVV10": 1110, "rev-vdW-DF2": 1099, "PBEsol": 1090}, "range_per_cm": [1105, 1114], "harmonic_with_D_per_cm": 827}, {"assignment": "bend of OH on two Al", "at": "O113 O133", "modes": 2, "harmonic_per_cm": {"r²SCAN+rVV10": 939, "rev-vdW-DF2": 924, "PBEsol": 922}, "range_per_cm": [936, 943]}, {"assignment": "bend of OH on two Al and Hf", "at": "O114 O128", "share_percent": 78, "modes": 2, "harmonic_per_cm": {"r²SCAN+rVV10": 868, "rev-vdW-DF2": 840, "PBEsol": 826}, "range_per_cm": [847, 879], "by_field_per_cm": {"normal": 849, "in_plane": 869}, "harmonic_with_D_per_cm": 680}, {"assignment": "bend of OH on two Al", "at": "O124", "share_percent": 63, "mixed_with": "bend of OH on two Al and Hf (23%)", "modes": 1, "harmonic_per_cm": {"r²SCAN+rVV10": 858, "rev-vdW-DF2": 834}}, {"assignment": "Hf–O stretch of O on two Al and Hf", "at": "O121", "share_percent": 50, "mixed_with": "Al–O stretch of O on two Al and Hf (36%)", "modes": 1, "harmonic_per_cm": {"r²SCAN+rVV10": 762, "rev-vdW-DF2": 736, "PBEsol": 739}, "harmonic_with_D_per_cm": 759, "bond_Å": {"r²SCAN+rVV10": 1.969, "rev-vdW-DF2": 1.98, "PBEsol": 1.97}, "force_constant_eV_per_Å2": 15.2}, {"assignment": "Al–O stretch of OH on two Al", "at": "O113 O124 O133", "coupling_percent": 6, "modes": 3, "harmonic_per_cm": {"r²SCAN+rVV10": 702, "rev-vdW-DF2": 686, "PBEsol": 683}, "range_per_cm": [695, 709], "bond_Å": {"r²SCAN+rVV10": 1.797, "rev-vdW-DF2": 1.809, "PBEsol": 1.808}, "force_constant_eV_per_Å2": 12.1}], "strongest_left_out_for_their_coupling": ["Al–O stretch of OH on two Al", "Al–O stretch of OH on two Al and Hf", "bend of OH on two Al", "skeletal bend at Al on six O", "skeletal bend at Hf on three Br and three O", "symmetric Al–O stretch of O on two Al and Hf"], "agreement": "rev-vdW-DF2's wavenumbers lie a mean 3.0% below r²SCAN+rVV10's, and it agrees on the order of 9 of 9 pairs of bands 20 to 200 cm⁻¹ apart. PBEsol's wavenumbers lie a mean 3.7% below r²SCAN+rVV10's, and it agrees on the order of 6 of 6 pairs of bands 20 to 200 cm⁻¹ apart."}, "difference_spectrum": {"about": "r²SCAN+rVV10's harmonic spectrum of the moving groups alone, after the step less before, for a field along the normal, with Gaussian lines 20 cm⁻¹ wide at half height. These are its largest peaks above 1040 cm⁻¹ that come from the bands given, each as the km/mol of one line of the same height. A band that only shifts makes a loss beside a gain, though one of the two can be too low or too weak to be listed. Gases aren't included. Nor are any groups that were held, whose intensities can change by as much or more, as an adsorbate screens or turns them.", "peaks": [{"per_cm": 3865, "mostly": "O–H stretch of OH on two Al"}, {"per_cm": 3806, "mostly": "O–H stretch of OH on two Al"}, {"per_cm": 3715, "mostly": "O–H stretch of weakly hydrogen-bonded OH on two Al"}, {"per_cm": 3693, "mostly": "O–H stretch of weakly hydrogen-bonded OH on two Al"}, {"per_cm": 3389, "mostly": "O–H stretch of hydrogen-bonded OH on two Al and Hf"}, {"per_cm": 3354, "mostly": "O–H stretch of hydrogen-bonded OH on two Al and Hf"}, {"per_cm": 1112, "mostly": "bend of OH on two Al and Hf"}]}, "run_times": ["r²SCAN+rVV10 relaxation in VASP, after a rough warm-up in PBEsol, 2 runs (154 to 157 atoms): 1,350 to 2,614 s each on 32 vCPUs (AMD EPYC).", "r²SCAN+rVV10 force constants and dipole derivatives by finite differences in VASP, after a rough warm-up in PBEsol, 9 runs (154 to 157 atoms): 2,465 to 10,555 s each on 32 vCPUs (AMD EPYC).", "rev-vdW-DF2 relaxation in VASP, after a rough warm-up in PBEsol, 2 runs (154 to 157 atoms): 1,655 to 1,733 s each on 16 vCPUs (AMD EPYC).", "rev-vdW-DF2 force constants and dipole derivatives by finite differences in VASP, after a rough warm-up in PBEsol, 7 runs (154 to 157 atoms): 1,138 to 8,307 s each on 16 vCPUs (AMD EPYC).", "PBEsol relaxation in VASP, after a rough warm-up in PBEsol, 2 runs (154 to 157 atoms): 1,087 to 1,182 s each on 16 vCPUs (AMD EPYC, Intel Xeon).", "PBEsol force constants and dipole derivatives by finite differences in VASP, after a rough warm-up in PBEsol, 7 runs (154 to 157 atoms): 1,126 to 5,378 s each on 16 vCPUs (AMD EPYC, Intel Xeon).", "PBEsol Born charges by perturbation theory in VASP, after a rough warm-up in PBEsol, 2 runs (154 to 157 atoms): 4,507 to 7,112 s each on 16 vCPUs (AMD EPYC).", "PBEsol forces in two fields along the normal in VASP, after a rough warm-up in PBEsol, 2 runs (154 to 157 atoms): 464 to 600 s each on 16 vCPUs (AMD EPYC)."]}